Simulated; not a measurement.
{"formula": "Pd3PtAg3", "space_group": "R-3", "property": "optical response and colour of a metal", "method": {"name": "r²SCAN", "program": "dft", "known_error": "In our tests on 21 metals, its reflectance near 633 nm missed the measured one by 4 percentage points in the median, but by 19 to 28 in copper, TiN and AuAl₂, and in an earlier test by 38 in VN."}, "notes": ["The spectrum is that of independent particles, without local fields or spin–orbit coupling. The free electrons' damping isn't calculated, but taken as 0.1 eV. The transitions between bands are smeared by 0.1 eV, and their lifetimes, which would smooth peaks and dips, are left out.", "A reflectance is a flat surface's at normal incidence, and the colour is that of its mirror reflection in daylight. They and ε are means over polarisations. The film is free-standing and has that mean ε, and the sunlight is AM1.5G. The sphere is far smaller than the wavelength, and a value for a range is a mean over photon energy.", "r²SCAN puts the filled d bands of Ag too high, so any transitions from them begin too low, in a true metal by some tenths of an eV.", "The lowest plasmon is taken as the first energy at which ε₁ rises through zero with an ε₂ under 2, or under 5 if that zero is sharp."], "structure": {"cell": {"a": 7.461, "c": 13.835}, "sites": [["Pd", "18f", 0.0529, 0.238, 0.4161], ["Pt", "6c", 0, 0, 0.2546], ["Ag", "18f", 0.0459, 0.2382, 0.9152]], "relaxed_in": "r²SCAN", "starting_structure": "a calculated one from the Alexandria database"}, "values": {"unscreened_plasma_energy_of_free_electrons_eV": 3.44, "least_unscreened_plasma_energy_over_polarisations_eV": 3.19, "polarisation_of_plasmon_and_onset": "along c", "lowest_plasmon_eV": null, "interband_onset_eV": null, "reflectance_percent": {"450 nm": 57, "550 nm": 61, "633 nm": 63, "650 nm": 64}, "permittivity_at_633_nm": {"ε1": -8.9, "ε2": 20}, "interband_ε2": {"0.5 eV": 93, "0.75 eV": 58, "1 eV": 40, "1.25 eV": 33, "1.5 eV": 27, "2 eV": 19, "3 eV": 10, "5 eV": 4.9}, "plasmonic_quality_−ε1/ε2_at_633_nm": 0.45, "colour_CIELAB": {"L*": 82, "a*": 0, "b*": 4, "C*": 4}, "sunlight_absorbed_by_an_opaque_piece_percent": 34, "daylight_through_a_10_nm_film_percent": 25, "width_of_hyperbolic_range_eV": 0.0, "absorption_of_a_small_sphere_in_water_um2_per_um3": {"400 to 700 nm": 19, "700 to 1350 nm": 4.5}, "mean_interband_ε2_from_800_to_2500_nm": 46}, "ground_state": {"method": "r²SCAN", "program": "dft", "energy_above_hull_meV_per_atom": 35, "magnetic_order": "none"}, "notes_on_the_results": {"notes": ["The free electrons' plasma energy is 3.44 eV (3.2 across c and 3.9 along c). The plasmon is given for light polarised along c, where the crystal conducts best. That polarisation's ε₁ first rises through zero at 6.82 eV, but with an ε₂ of 2.8 that is too damped to count as a plasmon. With such a loss a zero counts only if its width is under a fifth of its energy, and this one's width is more than that energy. That polarisation has no plasmon up to 24 eV.", "For light polarised along c, the ε₂ of the transitions between bands is already over 1 at 0.3 eV, the lowest energy that is looked at, so no onset is given.", "At 633 nm, depending on the polarisation, it reflects 64% across c and 62% along c, a contrast of 3 points by the unrounded values.", "The absorption of a small sphere of it in water has no strong, clear peak between 0.5 and 5 eV, but rises to 100 μm² per μm³ by 5 eV. The sphere's plasmon needs ε₁ near −3.5 and a small ε₂.", "From 6.96 eV to 7.07 eV, ε₁ is negative for one polarisation and positive for another. But to count as hyperbolic it has to be larger in size than ε₂ in both, and no such range is 0.05 eV wide. Within that stretch it comes nearest at 6.99 eV, where ε is 0.04 + 2.6i across c and −0.04 + 2.8i along c."]}, "run_times": {"this_property": ["r²SCAN single point with independent-particle optics (14 atoms, 7×7×7 k-mesh, 237 bands, k·p interpolation between the k-points): 77 s on 16 vCPUs (Intel Xeon)."]}}